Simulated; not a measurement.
{"material": "amorphous Al₆₃Li₂₇B₁₀ oxide", "family": "silicate glasses and oxynitrides", "design": {"base": "Al", "second": "B", "second_percent": 10, "third": "Li", "third_percent": 27, "fourth": null, "fourth_percent": 0, "nitrogen": 0}, "nominal_atomic_percent": {"Al": 28.25, "B": 4.48, "Li": 12.11, "O": 55.16}, "method": "One cell of this glass, which learned potentials quenched from the melt and DFT then relaxed. One cell's values scatter about the glass's. Springs kept the hot anions from pairing. So fast a quench leaves more disorder than a real glass has, and the composition may really crystallise or unmix. VASP then calculated the cells in r²SCAN+rVV10 at one k-point, without spin. A cell counts as relaxed if no force is over 0.15 eV/Å. A learned potential proposes how the ions follow a strain or a field, and directions in which it slides are pinned. That can leave one cell's modulus a fifth too high. The moduli are Voigt's averages, an upper bound. Neighbours are counted within 1.32 times the cation's usual distance to its three nearest anions, and their means are over the cations. The mean bond length averages each kind of bond's median. The formation energy is from the elements' crystals and molecules, whose runs had their own cutoff and k-meshes, with no correction. The electrons' responses are plain r²SCAN's. The spectrum is of independent electrons on a finer mesh, with the empty bands raised by HSE06's shift. Tauc's line is fitted where α is 30,000 to 200,000 per cm, and no gap is given where it ends well below the cells' lowest transitions. The index is at 633 nm, from ε∞ in a finite field, with that spectrum's dispersion.", "check_against_measurements": {"summary": "Against measurements on dense films and bulk glasses of oxides and oxynitrides, this method's mean error, and its root-mean-square error in a change, were: density 1% low and 5% (45 cases); Young's modulus 18% low and 21% (29 cases); index 1% high and 3% (34 cases); dielectric constant κ 3% low and 37% (76 cases); Tauc gap 13% low and 23% (31 cases, and 1 with no value). Over amorphous materials of all sorts, they were 1% high and 2% for 50 bond lengths, and 1% high and 13% for 53 coordination numbers. No formation energy or thermal conductivity was compared.", "properties": {"density": {"bar": "met", "least_change_taken_as_resolved": "12%"}, "Young's modulus": {"bar": "missed, with an error in a change of 21% (23% among films), against a bar of 11% and 64% for predicting no change", "least_change_taken_as_resolved": "26%"}, "refractive index": {"bar": "missed, with an error in a change of 4.1% among films, against a bar of 3.5% and 19% for predicting no change", "least_change_taken_as_resolved": "7%"}, "dielectric constant κ": {"bar": "missed, with an error in a change of 37% (45% among films), against a bar of 15% and 90% for predicting no change", "least_change_taken_as_resolved": "45%"}, "Tauc gap": {"bar": "missed, with an error in a change of 23%, against a bar of 9% and 39% for predicting no change", "least_change_taken_as_resolved": "26%"}, "mean bond length": {"bar": "missed, with an error in a change of 2.7% among films, against a bar of 2% and 22% for predicting no change", "least_change_taken_as_resolved": "4%"}, "mean coordination number": {"bar": "missed, with an error in a change of 13% (15% among films), against a bar of 10% and 69% for predicting no change", "least_change_taken_as_resolved": "17%"}}}, "atoms_in_the_cell": {"Al": 29, "B": 5, "Li": 12, "O": 57}, "density_g_per_cm3": 2.742, "youngs_modulus_gpa": 117.563, "mean_coordination": 4.174, "mean_bond_length_angstrom": 1.81, "formation_energy_ev_per_atom": -2.976, "bulk_modulus_gpa": 84.227, "shear_modulus_gpa": 46.381, "failures": [], "structure_from_the_learned_potential": {"cubic_cell_side_angstrom": 10.359, "positions_angstrom": {"Al": [[4.804, 1.656, 3.361], [0.49, 3.342, 1.448], [5.42, 9.266, 4.227], [7.317, 5.972, 8.572], [0.247, 5.881, 9.211], [8.748, 1.245, 7.802], [5.673, 4.32, 1.499], [9.439, 9.88, 5.243], [9.666, 4.102, 6.565], [3.902, 8.841, 9.783], [0.041, 7.122, 6.156], [6.182, 0.711, 9.985], [3.04, 4.91, 7.767], [7.546, 1.435, 4.675], [2.501, 4.442, 0.154], [3.754, 2.145, 8.613], [7.905, 2.324, 1.566], [6.928, 4.645, 5.533], [4.221, 3.211, 5.737], [8.12, 9.536, 2.005], [0.247, 0.493, 3.106], [1.843, 5.009, 5.332], [6.31, 6.941, 3.408], [7.357, 7.783, 6.016], [9.958, 0.771, 0.086], [1.276, 5.935, 2.96], [2.508, 7.415, 7.61], [6.539, 2.847, 7.502], [9.667, 3.601, 3.882]], "B": [[5.008, 5.448, 9.591], [9.076, 7.39, 10.309], [2.67, 7.096, 1.419], [3.111, 10.285, 3.024], [2.054, 0.437, 9.296]], "Li": [[0.8, 2.906, 8.903], [1.282, 9.102, 1.229], [3.612, 1.903, 1.089], [5.664, 8.664, 7.722], [3.177, 3.596, 2.974], [2.204, 9.97, 5.848], [1.57, 2.115, 4.8], [4.196, 6.028, 4.899], [3.002, 7.961, 3.905], [0.187, 8.969, 8.611], [7.907, 5.316, 1.03], [6.265, 7.787, 0.556]], "O": [[4.821, 2.576, 7.305], [2.193, 5.829, 1.239], [5.209, 4.539, 5.246], [8.647, 4.422, 5.154], [9.603, 2.781, 7.692], [9.492, 2.337, 0.765], [3.575, 2.178, 4.505], [6.807, 8.617, 2.9], [9.894, 10.081, 1.509], [0.347, 2.274, 3.088], [7.326, 0.662, 1.078], [4.946, 3.072, 2.415], [3.534, 9.735, 4.238], [6.414, 5.722, 2.228], [1.186, 1.3, 9.899], [3.867, 8.276, 8.136], [7.064, 6.414, 4.952], [9.084, 8.233, 5.724], [10.107, 5.702, 7.337], [7.092, 3.609, 0.772], [8.244, 8.083, 0.746], [2.249, 3.188, 1.372], [1.85, 10.341, 2.567], [4.629, 5.371, 8.311], [4.744, 1.711, 9.959], [2.28, 9.599, 9.911], [0.023, 7.606, 9.944], [1.883, 7.628, 2.452], [0.6, 4.414, 10.174], [4.38, 4.781, 0.278], [8.499, 0.688, 6.128], [0.68, 6.377, 4.716], [8.729, 6.092, 9.741], [1.079, 8.257, 7.049], [9.418, 0.1, 8.922], [6.193, 9.026, 5.793], [6.166, 6.099, 9.894], [7.127, 1.548, 8.56], [7.283, 7.417, 7.685], [2.708, 0.812, 8.149], [8.763, 10.335, 3.646], [2.814, 6.216, 6.364], [4.094, 0.489, 2.246], [5.571, 9.427, 9.839], [6.913, 2.686, 5.79], [10.285, 4.728, 2.561], [8.136, 2.578, 3.338], [4.767, 7.539, 3.935], [2.719, 3.822, 6.412], [2.634, 5.121, 3.787], [3.669, 7.697, 0.751], [0.54, 3.713, 5.29], [6.068, 0.684, 4.059], [2.015, 6.086, 8.76], [0.656, 0.141, 4.895], [7.202, 4.54, 7.5], [2.74, 3.55, 8.953]]}}, "structure_relaxed_by_dft": {"cubic_cell_side_angstrom": 10.352, "positions_angstrom": {"Al": [[4.804, 1.637, 3.356], [0.483, 3.342, 1.439], [5.407, 9.257, 4.237], [7.322, 5.971, 8.568], [0.251, 5.87, 9.205], [8.739, 1.237, 7.798], [5.662, 4.313, 1.499], [9.442, 9.872, 5.24], [9.657, 4.101, 6.556], [3.914, 8.836, 9.778], [0.043, 7.119, 6.145], [6.182, 0.715, 9.973], [3.043, 4.912, 7.755], [7.542, 1.432, 4.678], [2.499, 4.437, 0.149], [3.748, 2.142, 8.595], [7.892, 2.325, 1.57], [6.925, 4.643, 5.528], [4.216, 3.206, 5.728], [8.107, 9.536, 2.009], [0.25, 0.498, 3.104], [1.839, 5.013, 5.321], [6.301, 6.937, 3.413], [7.354, 7.785, 6.02], [9.944, 0.771, 0.088], [1.272, 5.933, 2.944], [2.509, 7.421, 7.605], [6.53, 2.851, 7.496], [9.655, 3.607, 3.875]], "B": [[5.01, 5.447, 9.586], [9.082, 7.386, 10.32], [2.686, 7.093, 1.42], [3.103, 10.265, 3.02], [2.05, 0.437, 9.282]], "Li": [[0.792, 2.903, 8.881], [1.255, 9.072, 1.217], [3.601, 1.891, 1.079], [5.685, 8.68, 7.73], [3.17, 3.577, 2.97], [2.231, 10.009, 5.883], [1.568, 2.117, 4.81], [4.19, 6.013, 4.881], [2.972, 7.942, 3.962], [0.177, 8.957, 8.612], [7.887, 5.327, 1.02], [6.247, 7.793, 0.586]], "O": [[4.816, 2.569, 7.29], [2.191, 5.831, 1.223], [5.209, 4.528, 5.235], [8.64, 4.427, 5.143], [9.593, 2.773, 7.677], [9.478, 2.334, 0.767], [3.575, 2.168, 4.498], [6.796, 8.609, 2.9], [9.88, 10.076, 1.508], [0.345, 2.281, 3.084], [7.314, 0.665, 1.08], [4.946, 3.05, 2.403], [3.535, 9.73, 4.243], [6.402, 5.709, 2.24], [1.176, 1.297, 9.884], [3.872, 8.278, 8.129], [7.054, 6.413, 4.96], [9.078, 8.223, 5.709], [10.11, 5.7, 7.326], [7.08, 3.605, 0.764], [8.245, 8.073, 0.769], [2.242, 3.184, 1.365], [1.84, 10.319, 2.561], [4.632, 5.369, 8.301], [4.733, 1.698, 9.94], [2.295, 9.598, 9.908], [0.043, 7.592, 9.963], [1.894, 7.625, 2.457], [0.599, 4.404, 10.162], [4.377, 4.775, 0.281], [8.493, 0.682, 6.122], [0.685, 6.384, 4.701], [8.735, 6.091, 9.73], [1.071, 8.254, 7.051], [9.399, 0.091, 8.923], [6.181, 9.021, 5.802], [6.173, 6.095, 9.895], [7.117, 1.547, 8.554], [7.299, 7.423, 7.691], [2.691, 0.816, 8.121], [8.761, 10.322, 3.644], [2.807, 6.224, 6.352], [4.093, 0.471, 2.238], [5.583, 9.419, 9.832], [6.92, 2.686, 5.791], [10.269, 4.734, 2.549], [8.13, 2.575, 3.339], [4.757, 7.534, 3.943], [2.719, 3.828, 6.397], [2.629, 5.114, 3.774], [3.693, 7.69, 0.751], [0.539, 3.723, 5.281], [6.066, 0.674, 4.062], [2.016, 6.083, 8.749], [0.663, 0.152, 4.895], [7.198, 4.543, 7.494], [2.743, 3.552, 8.939]]}}, "run_times": ["melt and quench on the learned potential PET-MAD-S 1.6 (with VASP's single points, to correct its pressure), 6 runs (98 to 103 atoms): 6,180 to 6,694 s each on 4 vCPUs (AMD EPYC).", "r²SCAN+rVV10 relaxation in VASP, 6 runs (98 to 103 atoms): 197 to 529 s each on 16 vCPUs (AMD EPYC, Intel Xeon).", "r²SCAN response to a field in VASP, 4 runs (98 to 103 atoms): 410 to 1,061 s each on 16 vCPUs (AMD EPYC, Intel Xeon).", "r²SCAN+rVV10 force constants in VASP, 4 runs (98 to 103 atoms): 444 to 762 s each on 16 vCPUs (AMD EPYC, Intel Xeon).", "r²SCAN+rVV10 elastic constants in VASP, 5 runs (98 to 103 atoms): 567 to 682 s each on 16 vCPUs (AMD EPYC).", "HSE06 levels in VASP, 4 runs (98 to 103 atoms): 50 to 125 s each on 16 vCPUs (AMD EPYC, Intel Xeon).", "r²SCAN optical spectrum in VASP, 4 runs (98 to 103 atoms): 362 to 496 s each on 16 vCPUs (AMD EPYC, Intel Xeon).", "r²SCAN+rVV10 elastic constants in VASP, with no result: 1,000 s on 16 vCPUs (AMD EPYC)."]}